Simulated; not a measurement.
{"formula": "LaFeO3", "space_group": "Imma", "property": "relaxed structure and ground state", "method": {"name": "PBEsol", "program": "dft", "in_general": "The crystal is relaxed with density functional theory in a plane-wave PAW code, using PBEsol, a GGA functional, with spin. DFT starts from a learned potential's guess (PET-MAD or PET-OMat) where that lies near the starting structure, and from the starting structure too where the guess goes far. A few collinear magnetic orders are tried wherever a moment survives, and the relaxation keeps the starting symmetry unless such an order lowers it. All this is at 0 K, for perfectly ordered crystals, without zero-point energy, spin–orbit coupling, a Hubbard U or long-range dispersion forces.", "caveats": ["The ground state's runs didn't search the filling of the open d or f shell, so a state of lower energy, perhaps with a gap, may have been missed."]}, "values": {"volume_Å3_per_atom": 11.14, "density_g_per_cm3": 7.24, "formation_energy_eV_per_atom": -2.468, "band_gap_eV": 0.0, "magnetic_order": "ferromagnetic", "net_spin_moment_μB_per_formula_unit": 2.89, "largest_atomic_spin_moment_μB": 2.38}, "structure": {"cell": {"a": 5.383, "b": 7.594, "c": 5.449}, "sites": [["La", "4e", 0, 0.25, 0.4974], ["Fe", "4a", 0, 0, 0], ["O", "4e", 0, 0.25, 0.9445], ["O", "8g", 0.25, 0.0291, 0.25]], "relaxed_in": "PBEsol", "starting_structure": "a measured one from the Crystallography Open Database", "before_relaxation": {"space_group": "Pnma", "cell": {"a": 5.565, "b": 7.852, "c": 5.555}, "sites": [["La", "4c", 0.0289, 0.25, 0.4933], ["Fe", "4a", 0, 0, 0], ["O", "4c", 0.486, 0.25, 0.5741], ["O", "8d", 0.2173, 0.5394, 0.7182]]}}, "measured": ["Measured at 1270 K, in space group R-3c: a = 5.629 Å and c = 13.683 Å (Dixon et al., Journal of Solid State Chemistry, 2015; COD 1561808). That crystal was hot, and may have another form when cold. The relaxed one has no thermal expansion. The relaxed volume is 11.0% smaller. The relaxed crystal is less symmetric than the measured one: its cell's shape differs by strains of up to 0.8%, and its atoms are displaced by up to 0.23 Å.", "The calculation began from the structure of COD 1561805 (Dixon et al., Journal of Solid State Chemistry, 2015, doi:10.1016/j.jssc.2015.07.019)."], "notes_on_the_results": {"notes": ["Relaxed LaFeO₃: space group Imma, 10 atoms in the primitive cell, 11.14 Å³ per atom, 7.24 g/cm³", "The crystal began in space group Pnma with 20 atoms in the primitive cell, and ended within 0.03 Å of this higher symmetry.", "Neighbours: La has 12 O at 2.44 to 3.01 Å [LaO₁₂ cuboctahedron]. Fe has 6 O (2 at 1.92 and 4 at 1.93 Å) [FeO₆ octahedron]. O1 has 2 Fe at 1.92 Å (162° apart) and 4 La (1 at 2.44, 2 at 2.71 and 1 at 3.01 Å). O2 has 2 Fe at 1.93 Å (167° apart) and 4 La (2 at 2.54 and 2 at 2.86 Å). The shortest La–Fe distance is 3.29 Å, Fe–Fe 3.80 Å and La–La 3.80 Å.", "Formation energy: −2.468 eV per atom, from double hcp La (space group P6_3/mmc), hcp Fe (space group P6_3/mmc, antiferromagnetic in PBEsol, unlike the real metal; PBEsol puts this form 37 meV per atom lower than bcc Fe) and O₂ molecules.", "Magnetism: ferromagnetic, with a net moment of 2.89 μB per formula unit (μ₀M = 0.604 T). The pairs that O bridges at over 140° are Fe–O–Fe at 3.80 Å (162°) and 3.83 Å (167°). The moments within atomic spheres, whose radii are about 0.4 of each atom's shortest bond and so grow with it, are Fe 2.38, O1 0.08, O2 0.08 μB.", "This is the lowest state found from 22 collinear starts. On the structure relaxed from parallel spins, rougher runs with fewer k-points give the states these energies in meV per Fe, by the share of Fe–Fe pairs that are opposed: parallel, 0; half at 3.79 Å, none at 3.83 Å and 2/5 at 5.39 Å, +42; none at 3.79 Å, half at 3.83 Å and 2/5 at 5.39 Å, +92; none at 3.79 Å, half at 3.83 Å and 3/5 at 5.39 Å, +96; all at 3.79 Å, all at 3.83 Å and none at 5.39 Å (3.4 μB on Fe), +302. With each relaxed and with the full k-points, the best other state lies 21 meV per Fe higher. The best other state turns over less often than the simplest orders do, as with two layers up and two down, or unevenly, as with one spin in four. The lowest of those simplest orders lies at +87 meV per Fe with the full k-points. The list leaves out further states, from +109 up.", "Band gap (PBEsol): none, so it is a metal. The density of states at the Fermi level, averaged over about 0.1 eV, is 0.50 per eV per atom. Its spin polarisation is 62%, in favour of the minority spin."]}, "run_times": {"this_calculation": ["PBEsol single point, 16 runs: from 17 s (20 atoms, 90 k-points, light settings) to 31 s (20 atoms, 72 k-points, spin-polarised, light settings) on 4 vCPUs, summing to 6.2 min.", "PBEsol single point, 15 runs (40 atoms, spin-polarised): from 10 s (48 k-points, light settings) to 75 s (224 k-points) on 16 vCPUs, summing to 6.8 min.", "PBEsol relaxation, 12 runs (spin-polarised): from 21 s (20 atoms, 150 k-points, 8 steps) to 6.8 min (40 atoms, 100 k-points, 10 steps) on 16 vCPUs, summing to 23 min.", "PBEsol single point with band energies (10 atoms, 9×9×9 k-mesh, bands at 280 k-points, spin-polarised): 15 s on 16 vCPUs (Intel Xeon).", "Together these used 8.5 vCPU-hours."]}}